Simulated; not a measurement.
{"formula": "CdZnSe2", "space_group": "Pnma", "property": "orbital make-up of the electronic states", "method": {"name": "r²SCAN+rVV10, with Löwdin's projections of the states", "program": "our DFT code", "known_error": "In our tests on 61 crystals, our DFT code and VASP agreed within 0.05 eV on a centre and 1 point on a share nine times in ten, but another choice of orbitals often changes a share by 10 to 60% of itself, and typically moves a centre by 0.1 eV, or by 0.3 for an early metal's d and 0.7 for a metal's p."}, "notes": ["Our DFT code projects the states on free atoms' orbitals, made orthogonal by Löwdin's method, and our own script averages over energy, so counts and shares are approximate.", "A shell's centre is the mean energy of the middle 80% of its filled states, over all its element's atoms, and its marks are the means around their 10% and 90% points. Its count includes its share of the bonds, so a formally empty shell has one too.", "In our tests against measurement (in arXiv:1505.05245 and arXiv:2007.11150), r²SCAN put the d states of Zn and Cd 1.6 to 3.2 eV too high.", "Energies are from the valence-band top, and states are counted down to −17 eV. A shell may have gaps between its marks, so its centre is a mean and needn't be a level. Weight in a distant band can pull a mark far out, and the centre too.", "The shares of the highest filled and the lowest empty state are means over any states that are degenerate with them. Those within 0.3 eV can differ, since a flatter band nearby can outweigh that state.", "These states are calculated without spin–orbit coupling, which would split Se 4p.", "The remaining notes are on the crystal's structure and ground state.", "The gap in r²SCAN+rVV10 is typically 20 to 30% too narrow, by our tests."], "caution": "Some of these results are doubtful; see the notes after them.", "values": {"filled_shells": {"Cd 4d": {"electrons_per_atom": 10.0, "centre_eV": -8.3, "lower_mark_eV": -8.4, "upper_mark_eV": -8.1}, "Zn 3d": {"electrons_per_atom": 10.0, "centre_eV": -6.57, "lower_mark_eV": -6.7, "upper_mark_eV": -6.2}, "Se 4p": {"electrons_per_atom": 5.2, "centre_eV": -2.44, "lower_mark_eV": -5.2, "upper_mark_eV": -0.8}}, "shares_within_0.3_eV_of_the_valence_band_top_percent": {"Se 4p": 92, "Cd 4d": 3, "Zn 3d": 3, "the rest": 2}, "shares_within_0.3_eV_of_the_conduction_band_bottom_percent": {"Se 4p": 11, "the rest": 88}, "shares_of_the_highest_filled_state_percent": {"Se 4p": 93, "Cd 4d": 3, "Zn 3d": 3, "the rest": 1}, "shares_of_the_lowest_empty_state_percent": {"Se 4p": 4, "the rest": 96}}, "structure": {"cell": {"a": 6.739, "b": 3.949, "c": 14.593}, "sites": [["Cd", "4c", 0.1737, 0.25, 0.0909], ["Zn", "4c", 0.3036, 0.25, 0.8374], ["Se", "4c", 0.163, 0.25, 0.6846], ["Se", "4c", 0.2877, 0.25, 0.4305]], "relaxed_in": "r²SCAN+rVV10", "starting_structure": "a calculated one from the Alexandria database"}, "ground_state": {"method": "r²SCAN+rVV10", "program": "our DFT code", "energy_above_hull_meV_per_atom": 85, "magnetic_order": "none"}, "notes_on_the_results": {"notes": ["At the conduction-band bottom the band is so light that few k-points lie near it, so the shares within 0.3 eV of it may be off by 10 points.", "The rest of the states lies in shells that aren't named, such as most elements' outer s, or in no orbital, as between the atoms. At the conduction-band bottom it is so large that the named shells are a poor description. Most metals' empty p shells aren't projected on, so their neighbours' counts and shares take in part of that weight.", "The remaining notes are on the crystal's structure and ground state.", "Another structure of this formula, one built by analogy in space group I-42d, lies 81 meV per atom below the crystal."]}, "run_times": {"this_property": ["Our DFT code, r²SCAN+rVV10 single point with density of states (16 atoms, 84 k-points, 504-point k-mesh for the density of states): 46 s on 16 vCPUs (AMD EPYC)."]}}